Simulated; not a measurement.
{"formula": "BiGaSe", "space_group": "P3m1", "property": "optical response and colour of a metal", "method": {"name": "r²SCAN+rVV10", "program": "dft", "known_error": "In our tests on 21 metals, its reflectance near 633 nm missed the measured one by 4 percentage points in the median, but by 19 to 28 in copper, TiN and AuAl₂, and in an earlier test by 38 in VN."}, "notes": ["The spectrum is that of independent particles, without local fields or spin–orbit coupling. The free electrons' damping isn't calculated, but taken as 0.1 eV. The transitions between bands are smeared by 0.1 eV, and their lifetimes, which would smooth peaks and dips, are left out.", "A reflectance is a flat surface's at normal incidence, and the colour is that of its mirror reflection in daylight. They and ε are means over polarisations. The film is free-standing and has that mean ε, and the sunlight is AM1.5G. The sphere is far smaller than the wavelength, and a value for a range is a mean over photon energy. The dip is the lowest clear local minimum from 390 to 750 nm, and its place is only rough.", "Local fields would change ε most for light polarised perpendicular to its layers.", "The lowest plasmon is taken as the first energy at which ε₁ rises through zero with an ε₂ under 2, or under 5 if that zero is sharp. The strongest peak of energy loss can lie far higher."], "structure": {"cell": {"a": 3.616, "c": 7.4}, "sites": [["Bi", "1a", 0, 0, 0], ["Ga", "1a", 0, 0, 0.3661], ["Se", "1b", "1/3", "2/3", 0.5341]], "relaxed_in": "r²SCAN+rVV10", "starting_structure": "a calculated one from the Alexandria database"}, "values": {"unscreened_plasma_energy_of_free_electrons_eV": 5.09, "least_unscreened_plasma_energy_over_polarisations_eV": 0.25, "polarisation_of_plasmon_and_onset": "across c", "lowest_plasmon_eV": 1.78, "interband_onset_eV": 1.63, "width_of_clear_window_above_plasmon_eV": 0.0, "reflectance_percent": {"450 nm": 38, "550 nm": 37, "633 nm": 21, "650 nm": 20}, "permittivity_at_633_nm": {"ε1": 6.6, "ε2": 2.2}, "dip_in_reflectance": {"wavelength_nm": 660, "reflectance_percent": 20}, "interband_ε2": {"0.5 eV": 0.0, "0.75 eV": 0.0, "1 eV": 0.0, "1.25 eV": 0.18, "1.5 eV": 0.4, "2 eV": 2.1, "3 eV": 5.4, "5 eV": 11}, "colour_CIELAB": {"L*": 65, "a*": -14, "b*": -5, "C*": 15}, "sunlight_absorbed_by_an_opaque_piece_percent": 50, "daylight_through_a_10_nm_film_percent": 51, "width_of_hyperbolic_range_eV": 1.36, "absorption_of_a_small_sphere_in_water_um2_per_um3": {"400 to 700 nm": 16, "700 to 1350 nm": 14}, "mean_interband_ε2_from_800_to_2500_nm": 0.1}, "ground_state": {"method": "r²SCAN+rVV10", "program": "dft", "energy_above_hull_meV_per_atom": 76, "magnetic_order": "none"}, "notes_on_the_results": {"notes": ["The free electrons' plasma energy is 5.09 eV (6.2 across c and 0.3 along c). The plasmon is given for light polarised across c, where the crystal conducts best. With the transitions between bands, the lowest plasmon lies at 1.78 eV, where that polarisation's ε₁ rises through zero and ε₂, with the free electrons' part, is 2.5. With such a loss a zero counts only if its width is under a fifth of its energy, and this one's width is 0.29 eV, which depends on the assumed damping. By axis, the lowest plasmons are: 1.78 eV across c and none under 8 eV along c.", "Up to 8 eV, the mean ε₂ of the transitions between bands has local peaks of 8.3 at 2.4 eV, 14 at 3.9 eV and 13 at 4.7 eV. For light polarised across c, the ε₂ of the transitions between bands first reaches 1 at 1.63 eV. It is over 1 at the plasmon, so no clear window, in which it would stay under 1, opens there.", "At 633 nm, by axis, ε is 3.4 + 2.9i across c and 13 + 0.82i along c. Depending on the polarisation, it reflects 16% across c and 32% along c, a contrast of 16 points.", "Between 0.5 and 5 eV, a small sphere of it in water absorbs with its most prominent peak at 1.59 eV, where its cross-section for each volume is 65 μm² per μm³ and ε is −3.7 + 1.7i for the polarisation that absorbs most. The sphere's plasmon needs ε₁ near −3.5 and a small ε₂.", "From 0.3 eV, the lowest energy that is looked at, to 1.66 eV the crystal is hyperbolic: ε₁ is negative for one polarisation and positive for another, and in both larger in size than ε₂. The loss matters least at 1.09 eV, where ε is −23 + 3.0i across c and 11 + 0.09i along c. Its upper end is set by the negative ε₁, and just beyond it ε is −2.0 + 2.1i across c.", "The remaining notes are on the crystal's structure and ground state.", "The crystal's relaxation began in space group Cm with 3 atoms in the primitive cell, and ended within 0.03 Å of the higher symmetry of space group P3m1."]}, "run_times": {"this_property": ["r²SCAN+rVV10 single point with independent-particle optics (3 atoms, 720 k-points, 360-point k-mesh for the optics, 47 bands, k·p interpolation between the k-points): 38 s on 4 vCPUs (Intel Xeon)."]}}